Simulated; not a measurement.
{"formula": "Si", "space_group": "P6_3/mmc", "property": "orbital make-up of the electronic states", "method": {"name": "r²SCAN, with Löwdin's projections of the states", "program": "our DFT code", "known_error": "In our tests on 61 crystals, our DFT code and VASP agreed within 0.05 eV on a centre and 1 point on a share nine times in ten, but another choice of orbitals often changes a share by 10 to 60% of itself, and typically moves a centre by 0.1 eV, or by 0.3 for an early metal's d and 0.7 for a metal's p."}, "notes": ["Our DFT code projects the states on free atoms' orbitals, made orthogonal by Löwdin's method, and our own script averages over energy, so counts and shares are approximate.", "A shell's centre is the mean energy of the middle 80% of its filled states, over all its element's atoms, and its marks are the means around their 10% and 90% points. Its count includes its share of the bonds, so a formally empty shell has one too.", "Energies are from the valence-band top, and states are counted down to −17 eV. A shell may have gaps between its marks, so its centre is a mean and needn't be a level. Weight in a distant band can pull a mark far out, and the centre too.", "The shares of the highest filled and the lowest empty state are means over any states that are degenerate with them. Those within 0.3 eV can differ, since a flatter band nearby can outweigh that state."], "caution": "Some of these results are doubtful; see the notes after them.", "values": {"filled_shells": {"Si 3p": {"electrons_per_atom": 2.8, "centre_eV": -3.92, "lower_mark_eV": -8.8, "upper_mark_eV": -1.6}}, "shares_within_0.3_eV_of_the_valence_band_top_percent": {"Si 3p": 97, "the rest": 3}, "shares_within_0.3_eV_of_the_conduction_band_bottom_percent": {"Si 3p": 49, "the rest": 51}, "shares_of_the_highest_filled_state_percent": {"Si 3p": 97, "the rest": 3}, "shares_of_the_lowest_empty_state_percent": {"Si 3p": 47, "the rest": 53}}, "structure": {"cell": {"a": 3.832, "c": 6.341}, "sites": [["Si", "4f", "1/3", "2/3", 0.0631]], "relaxed_in": "r²SCAN", "starting_structure": "a calculated one from the Materials Project"}, "ground_state": {"method": "r²SCAN", "program": "our DFT code", "energy_above_hull_meV_per_atom": 13, "magnetic_order": "none"}, "notes_on_the_results": {"notes": ["The rest of the states lies in shells that aren't named, such as most elements' outer s, or in no orbital, as between the atoms. At the conduction-band bottom it is so large that the named shells are a poor description.", "The remaining notes are on the crystal's structure and ground state.", "Another structure of this formula, a measured one (COD 4104917) in space group Fd-3m, lies 13 meV per atom below the crystal.", "At its size, the gap in r²SCAN is typically 20 to 40% too narrow, by our tests, and can be under half the real one."]}, "run_times": {"this_property": ["Our DFT code, r²SCAN single point with density of states (4 atoms, 405 k-points, 2,601-point k-mesh for the density of states): 2 s on 4 vCPUs (AMD EPYC)."]}}